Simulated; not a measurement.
{"step": "C6H6* → cyclo[CCHCHCHCHCH]* + H*", "abbreviations": {"C6H6": "benzene, C6H6"}, "face": "tetragonal MoSi₂(110)", "about": "Part of a network of reactions for the thermal atomic layer deposition of MoSi2 on itself. The slab was cut from the crystal at rev-vdW-DF2's lattice (a = 3.215, c = 7.867 Å), and is 6.8 Å thick, with its lowest 50% of atoms held and Mo and Si outermost. In rev-vdW-DF2 its surface energy is 8% above that of the lowest face that was tried, (112), at chemical potentials midway between those of the film's equilibria with its two neighbouring solids. In rev-vdW-DF2's tests of this slab with Cl, CO and an adatom, a finer k-mesh than the energies' moved an energy of adsorption by up to 0.005 eV (0.2%), a wider cell (where the site was the same) by 0.007 eV (0.3%), and more held layers by 0.04 eV (2.1%), where the percentages are of those energies' mean size. The film is taken to be this form of the crystal, though it may grow in another, or be amorphous.", "method": "Plane-wave PAW DFT in our DFT code. rev-vdW-DF2 made the structures and vibrations, from starts that learned potentials proposed, and r²SCAN+rVV10, optB88-vdW and RPBE are single points on those structures. optB88-vdW is close kin to rev-vdW-DF2, so their agreement shows little, and RPBE has no dispersion, so it binds large fragments too weakly. A star marks what is adsorbed. Each fragment is alone in its cell on a clean face, where a film that grows is crowded and rough. Energies are electronic, with no zero-point energy unless they say so. The slab is Mo28Si56, with its lowest 42 atoms held, in a cell of 1.25 nm² by 25 Å, with a dipole correction. Its k-mesh is 2×2 shifted for structures and 3×3 for energies, which are extrapolated from a Gaussian smearing of 0.2 eV. Each energy had a search for lower electronic states. rev-vdW-DF2's also tested for a magnet, and the other methods have spin only where it found one. Wavenumbers are with the slab held still, so by the reduced mass the stretch of a bond to one of its atoms is too low, by up to about half where that atom is much the lighter. Reactants and products are each at their lowest found, and apart, from runs that aren't among those timed here. Free molecules and solids were relaxed in rev-vdW-DF2 too, in cells and meshes of their own, and each method has one cutoff for them and the slab. Atoms count as bonded within 1.22 times the sum of their covalent radii plus 0.1 Å, and hollows of different stacking aren't told apart.", "search": "The learned potential PET-MAD began 18 scans and 40 guesses with the bonds half made, and refined the lowest, which it also tried at 24 other places. Another learned potential climbed from 32 copies of the lowest tops. DFT tried 3 of the lowest paths, and a lower one may exist. Moves between sites and conformers are taken to be faster than the step. One calculator jumped between all these structures, which is the likely cause of any warning on its trajectory's energy.", "known_errors": ["Against 15 barriers of small molecules on Ru, Rh, Ir and NiAl, derived from measurements (three are those of functionals that match molecular beams, one of them RPBE), the mean absolute error was 0.41 eV (46% of the mean size) in rev-vdW-DF2, 0.50 (55%) in r²SCAN+rVV10, 0.35 (39%) in optB88-vdW and 0.16 (18%) in RPBE. On average rev-vdW-DF2 put the 7 from the gas 0.56 eV (77%) too low, the 5 splittings on the surface 0.29 eV (31%) too low and the 3 recombinations 0.28 eV (22%) too high. In rev-vdW-DF2, 29 differences between them of over 0.2 eV (0.87 on average) were 58% off, and 86% had the right sign. So rev-vdW-DF2 missed our pass mark (0.2 eV and 25%, with differences under 50% off and 85% right in sign). RPBE met it. Trends between faces are barely tested. No measured case had a halogen, a precursor or a large ligand, or was on Mo or a silicide.", "A random 162 steps were searched again on PET-MAD alone, about three times as hard and from another seed. In rev-vdW-DF2 its top was over 0.1 eV lower (about 14% of a typical barrier) in 24, and that much higher in 11. Only 10 of the lower ones were converged saddles that lead to the products, and those were at most 0.5 eV lower.", "As a test of the program alone, VASP made r²SCAN+rVV10 single points on the same structures for 1099 steps of smaller fragments without spin. Its barriers differed from our DFT code's by a mean 0.004 eV (0.6% of their mean size), and by at most 0.03."], "outcome": "The top is a saddle that was converged on DFT's forces, with a negative curvature along its mode. DFT relaxations from its two sides gave the structures before and after it. Those could stop at 0.05 eV/Å, so either may be a shelf and no true minimum.", "top_above_the_reactants_eV": {"rev-vdW-DF2": 0.72, "r²SCAN+rVV10": 0.8, "optB88-vdW": 0.92, "RPBE": 1.22, "range": "0.50 eV, 55% of their mean size (0.20 eV without RPBE)"}, "top_above_the_free_molecule_eV": {"rev-vdW-DF2": -0.05, "r²SCAN+rVV10": -0.01, "optB88-vdW": 0.1, "RPBE": 1.52, "range": "1.57 eV, 374% of their mean size (0.15 eV without RPBE)", "signs": "differ"}, "reaction_energy_eV": {"rev-vdW-DF2": 0.12, "r²SCAN+rVV10": 0.13, "optB88-vdW": 0.31, "RPBE": 0.61, "range": "0.49 eV, 168% of their mean size (0.19 eV without RPBE)", "signs": "agree"}, "rates": {"about": "By transition-state theory, at kT/h over the highest in free energy of the top and the two sides, with no tunnelling, diffusion or count of equivalent paths. Where two fragments meet, a constant is per site, and is to be multiplied by both coverages. The adsorbate's atoms vibrate harmonically on a rigid slab, with imaginary modes and those under 50 cm⁻¹ raised to that, which understates the entropy of what is loosely bound.", "°C": [200, 300, 400], "forward": {"rev-vdW-DF2_zero_point_change_to_the_top_eV": -0.23, "rev-vdW-DF2_prefactor_over_the_top_at_300_°C_per_s": "1.9e+11", "log10_rate_constant_per_s": {"rev-vdW-DF2": [6.0, 7.0, 7.6], "r²SCAN+rVV10": [5.1, 6.2, 7.0], "optB88-vdW": [3.9, 5.3, 6.2], "RPBE": [0.7, 2.6, 3.9], "range": [5.3, 4.4, 3.7], "range_without_RPBE": [2.1, 1.7, 1.4]}}, "backward": {"rev-vdW-DF2_zero_point_change_to_the_top_eV": 0.01, "rev-vdW-DF2_prefactor_over_the_top_at_300_°C_per_s": "2.9e+12", "log10_rate_constant_per_s": {"rev-vdW-DF2": [5.9, 7.1, 7.9], "r²SCAN+rVV10": [5.1, 6.4, 7.3], "optB88-vdW": [5.8, 7.0, 7.8], "RPBE": [5.8, 7.0, 7.8], "range": [0.8, 0.7, 0.6], "range_without_RPBE": [0.8, 0.7, 0.6]}}, "from_the_gas": {"about": "Of an ideal gas that is trapped at every collision, and then either leaves or takes this step, on 15 sites a nm².", "collisions_per_site_and_s_at_10_Pa": [9100.0, 8300.0, 7700.0], "log10_chance_per_collision": {"rev-vdW-DF2": [-1.8, -2.1, -2.3], "r²SCAN+rVV10": [-2.2, -2.5, -2.6], "optB88-vdW": [-3.4, -3.4, -3.4], "RPBE": [-18.5, -15.9, -14.0], "range": [16.7, 13.8, 11.7], "range_without_RPBE": [1.6, 1.3, 1.1]}}}, "in_rev-vdW-DF2": {"apart": {"C6H6*": "no bond to the slab", "cyclo[CCHCHCHCHCH]*": "C to 1 Mo and 1 Si (×2); C to 1 Mo; H to 1 Mo", "H*": "H to 1 Mo"}, "along_the_path": {"before": {"eV_against_the_top_on_the_structures_mesh": -0.74, "parting_C1–H2_Å": 1.14, "bonded": "C to 1 Mo and 1 Si; C to 1 Si; C to 1 Mo (×2)"}, "top": {"eV_against_the_top_on_the_structures_mesh": 0.0, "parting_C1–H2_Å": 1.78, "bonded": "C to 1 Mo and 1 Si; H to 1 Mo; C to 1 Si; C to 1 Mo"}, "after": {"eV_against_the_top_on_the_structures_mesh": -0.17, "parting_C1–H2_Å": 2.54, "bonded": "C to 1 Mo and 1 Si; H to 1 Mo; C to 1 Si; C to 1 Mo"}}, "at_the_top": {"bonds_to_the_slab_Å": {"C1–Si(s)": [1.93], "C1–Mo(s)": [2.36], "H2–Mo(s)": [1.77], "C3–Si(s)": [1.93], "C5–Mo(s)": [2.42]}, "own_bonds_Å": {"C1–C3": 1.52, "C3–C5": 1.49, "C5–C7": 1.41, "C7–C9": 1.42, "C1–C11": 1.45, "C9–C11": 1.39}, "bader_charge_e": -1.66, "bader_charges_e": {"C1": -0.73, "C3": -0.53, "C5": -0.18, "C7": -0.07, "C9": -0.04, "C11": -0.06}, "work_function_eV": {"clean": 4.45, "with_it": 4.3}, "d_band_centre_of_the_bonded_atoms_when_clean_eV": -0.11, "largest_move_of_a_slab_atom_Å": 0.22, "wavenumbers_cm-1": "761i 86 120 179 206 272 332 433 464 516 564 582 640 687 747 842 883 895 922 958 994 1012 1101 1123 1170 1220 1327 1355 1419 1470 1672 2839 3021 3046 3069 3094", "structure_Å": "C1 0.00 0.00 1.58; H2 -0.97 -1.48 1.74; C3 -1.13 0.98 1.84; H4 -1.88 0.57 2.55; C5 -0.63 2.34 2.18; H6 -1.37 3.11 2.45; C7 0.66 2.46 2.73; H8 1.00 3.43 3.08; C9 1.45 1.31 3.03; H10 2.36 1.42 3.62; C11 1.12 0.07 2.50; H12 1.76 -0.80 2.69; Si(s) 0.96 0.50 -0.02; Mo(s) -0.80 -1.54 -0.02; Si(s) -1.86 0.99 0.06; Mo(s) 0.08 3.08 -0.01"}}, "notes": ["In RPBE the reactant lies above the free molecule at this structure, so that method's rates here mean little.", "No barrier was sought between the gas and its adsorbed state."], "run_times": ["a search for a fragment's poses with the learned potential PET-MAD (96 atoms): 827 s on 16 vCPUs (Intel Xeon).", "a search for a step's saddles with the learned potential PET-MAD (96 atoms): 976 s on 16 vCPUs (Intel Xeon).", "rev-vdW-DF2 search for a saddle and its ends in our DFT code, with the learned potential PET-MAD choosing the steps, 2 runs (96 atoms): 274 to 1,544 s each on 16 vCPUs (AMD EPYC).", "rev-vdW-DF2 relaxation of a slab in our DFT code (84 atoms): 23 s on 16 vCPUs (AMD EPYC).", "rev-vdW-DF2 single point on a slab in our DFT code, with a search for lower electronic states, 3 runs (84 to 96 atoms): 23 to 935 s each on 16 vCPUs (AMD EPYC, Intel Xeon).", "r²SCAN+rVV10 single point on a slab in our DFT code, with a search for lower electronic states, 2 runs (84 to 96 atoms): 89 to 254 s each on 16 vCPUs (AMD EPYC, Intel Xeon).", "optB88-vdW single point on a slab in our DFT code, with a search for lower electronic states, 2 runs (84 to 96 atoms): 34 to 174 s each on 16 vCPUs (AMD EPYC, Intel Xeon).", "RPBE single point on a slab in our DFT code, with a search for lower electronic states, 2 runs (84 to 96 atoms): 30 to 37 s each on 16 vCPUs (AMD EPYC).", "searches for saddles and their ends with a learned potential, and not DFT (96 atoms): 29 s on one shared H100.", "rev-vdW-DF2 force constants of an adsorbate by finite differences in our DFT code, 2 runs (96 atoms): 601 to 1,299 s each on 16 vCPUs (Intel Xeon)."]}